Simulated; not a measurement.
{"formula": "CaMgGe2O6", "space_group": "C2/c", "property": "surface energy and band edges", "of": {"face": "(0 1 0)", "termination": "MgO2, with CaO2 at 1.16 Å beneath it as cut"}, "method": {"name": "r²SCAN on a slab, with HSE06 for the band edges that are marked so", "program": "dft", "known_error": "In our tests on ten faces, ionisation energies were on average 0.4 eV off in HSE06 and 0.8 in r²SCAN, and up to 1.1 and 1.7 too low (MgO), and seven faces' affinities 0.3 and 0.4 eV off on average, and up to 0.9 and 1.2; the surface energy is untested."}, "notes": ["The cut breaks 7.9 Ca–O (2.25 Å) and 7.9 Mg–O (2.17 Å) bonds per nm², for the two new faces together.", "The slab is bare and stoichiometric. A learned potential (PET-OMat) chose its cut and starting positions, from which r²SCAN relaxed it, with its middle held. A reconstruction may have been missed.", "The remaining notes are on the crystal's structure and ground state.", "A crystal with this formula and space group has been made, but this one began from another, predicted structure, and needn't have the same arrangement of atoms.", "The gap in r²SCAN is typically 20 to 30% too narrow, by our tests."], "structure": {"cell": {"a": 9.822, "b": 9.624, "c": 5.257, "beta": 99.75}, "sites": [["Ca", "4e", 0, 0.0988, 0.25], ["Mg", "4e", 0, 0.7221, 0.25], ["Ge", "8f", 0.1973, 0.4098, 0.2764], ["O", "8f", 0.1113, 0.2781, 0.1023], ["O", "8f", 0.1238, 0.1036, 0.6614], ["O", "8f", 0.1467, 0.4329, 0.5918]], "relaxed_in": "r²SCAN", "starting_structure": "a calculated one from the Alexandria database", "slab": {"atoms": 100, "thickness_A": 24.1, "surface_cell": {"a": 5.26, "b": 9.82, "gamma": 80.2}}}, "values": {"surface_energy_J_per_m2": 0.87, "ionisation_energy_eV": 6.67, "electron_affinity_eV": 3.24, "ionisation_energy_hse06_eV": 7.5, "electron_affinity_hse06_eV": 2.93, "gap_at_face_eV": 3.43, "tensile_surface_stress_averaged_over_directions_N_per_m": 0.8, "outer_atoms_move_out_from_slab_middle_A": {"O": -0.02, "Mg": -0.44}}, "ground_state": {"method": "r²SCAN", "program": "dft", "energy_above_hull_meV_per_atom": 70, "magnetic_order": "none"}, "notes_on_the_results": {"notes": ["The remaining notes are on the crystal's structure and ground state.", "The crystal lies 70 meV per atom above another structure of this formula, one from OQMD in space group C2/c too but with its atoms arranged differently."]}, "run_times": {"this_property": ["The learned potential PET-OMat, first guess at the structure, which DFT may not use (20 atoms): 13 s on 4 vCPUs (AMD EPYC).", "The learned potential PET-OMat, screening and relaxations of candidate slabs, 4 runs: from 4.2 min (at most 128 atoms, 1 face) to 21 min (at most 128 atoms, 12 faces) on 16 vCPUs (AMD EPYC), summing to 37 min.", "r²SCAN relaxation in a fixed cell, 6 runs (cell with vacuum): from 20 s (40 atoms, 12 k-points, 5 steps) to 53 s (100 atoms, 8 k-points, 4 steps) on 16 vCPUs (Intel Xeon), summing to 3.5 min.", "r²SCAN single point, 7 runs (cell with vacuum): from 12 s (60 atoms, 6 k-points) to 42 s (100 atoms, 12 k-points) on 16 vCPUs, summing to 2.5 min.", "r²SCAN single point, 5 runs: from 13 s (20 atoms, 45 k-points) to 30 s (40 atoms, 4 k-points, cell with vacuum) on 4 vCPUs (Intel Xeon), summing to 1.9 min.", "r²SCAN single point with band energies, 3 runs (cell with vacuum): from 42 s (60 atoms, 9 k-points, bands at 20 k-points) to 2.6 min (100 atoms, 12 k-points, bands at 22 k-points) on 16 vCPUs, summing to 4.4 min.", "r²SCAN single point with band energies, 2 runs (20 atoms, bands at 1 k-point): 11 s (24 k-points) and 13 s (36 k-points) on 4 vCPUs (Intel Xeon).", "HSE06 single point, 4 runs: from 14 s (20 atoms, 24 k-points) to 3.7 min (60 atoms, 6 k-points, cell with vacuum) on 16 vCPUs (Intel Xeon), summing to 5.2 min.", "Together these used 14 vCPU-hours.", "These runs were for 3 cuts of its faces together."]}}